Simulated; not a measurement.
{"formula": "Ba3SeO6", "space_group": "R-3", "property": "phonon spectrum", "method": {"name": "harmonic phonons by finite displacements in r²SCAN", "program": "The DFT code for the forces and phonopy 4.13 for the interpolation, with our own scripts for the force constants and sums", "known_error": "In our tests of r²SCAN on insulators without moments, the highest optical frequency at Γ, without any longitudinal shift, was typically 1.3% from the measured one (91 crystals) and the entropy at 298 K 1.2% (62), with nine in ten within about 6 and 4%, but one soft polar mode was 30% too low."}, "notes": ["The force constants are from frozen waves at 4 distinct wavevectors, on a superlattice that is at least 12 Å across.", "The LO–TO splitting is from Born charges and ε∞ found by perturbation theory with r²SCAN.", "The sums over the modes are given whether or not the crystal survives to each temperature, and leave out anharmonicity and thermal expansion.", "An instability between the calculated wavevectors could be missed, as could a weak one to a uniform strain.", "The Debye temperature is that of a Debye spectrum with the same mean frequency, and can lie far from the usual one, which rests on the sound waves.", "The dispersion's lines are in the reciprocal axes of the conventional cell, and run from Γ up to the wave that doubles the primitive cell. A point with * is interpolated, which is least sure for the lowest branches, and can make a real mode imaginary. At ζ = 0 the longitudinal modes have their shift for that direction.", "Wavevectors q are in the reciprocal axes of the conventional cell.", "The remaining notes are on the crystal's structure and ground state.", "The gap in r²SCAN is typically 20 to 30% too narrow, by our tests."], "structure": {"cell": {"a": 6.13, "c": 14.603}, "sites": [["Ba", "3a", 0, 0, 0], ["Ba", "6c", 0, 0, 0.2531], ["Se", "3b", 0, 0, 0.5], ["O", "18f", 0.0591, 0.4831, 0.2385]], "relaxed_in": "r²SCAN", "starting_structure": "a calculated one, made by putting other elements into a structure from the Materials Project or the Crystallography Open Database and relaxing it with the learned potential PET-OMat"}, "values": {"has_imaginary_modes": false, "highest_frequency_cm-1": 699, "optical_frequencies_at_gamma_cm-1": [57, 57, 93, 100, 102, 102, 107, 107, 129, 157, 164, 164, 295, 295, 314, 437, 440, 440, 443, 450, 450, 533, 533, 574, 579, 579, 699], "frequencies_at_zone_boundary_cm-1": {"q = (1/2, 0, 1/2)": [28, 60, 72, 76, 76, 79, 87, 104, 133, 138, 142, 144, 146, 160, 185, 296, 312, 318, 440, 441, 445, 446, 470, 515, 516, 523, 582, 586, 669, 694], "q = (0, 1/2, 1)": [52, 53, 56, 67, 70, 92, 103, 106, 110, 117, 119, 155, 167, 175, 184, 304, 309, 318, 438, 443, 447, 451, 473, 511, 535, 574, 575, 579, 628, 694], "q = (0, 0, 3/2)": [61, 61, 71, 86, 88, 88, 104, 104, 119, 142, 142, 146, 146, 161, 180, 311, 311, 315, 445, 445, 446, 446, 468, 509, 520, 520, 583, 583, 671, 692]}, "dispersion_cm-1": {"(ζ, 0, 0)": {"ζ = 0": [0, 0, 0, 57, 57, 93, 100, 102, 102, 107, 122, 129, 157, 164, 227, 295, 295, 313, 437, 440, 443, 450, 450, 516, 533, 533, 574, 579, 664, 699], "ζ = 3/4*": [49, 57, 69, 76, 79, 88, 99, 106, 110, 136, 140, 146, 147, 172, 183, 303, 312, 316, 436, 441, 446, 449, 481, 501, 523, 543, 571, 588, 660, 694], "ζ = 3/2": [52, 53, 56, 67, 70, 92, 103, 106, 110, 117, 119, 155, 167, 175, 184, 304, 309, 318, 438, 443, 447, 451, 473, 511, 535, 574, 575, 579, 628, 694]}, "(ζ, ζ, 0)": {"ζ = 0": [0, 0, 0, 57, 57, 93, 100, 102, 102, 107, 122, 129, 157, 164, 227, 295, 295, 313, 437, 440, 443, 450, 450, 516, 533, 533, 574, 579, 664, 699], "ζ = 1/3*": [40, 57, 62, 71, 78, 90, 103, 106, 117, 120, 137, 155, 156, 171, 180, 302, 312, 317, 439, 441, 443, 449, 490, 497, 523, 555, 574, 582, 651, 694], "ζ = 1/2": [52, 53, 56, 67, 70, 92, 103, 106, 110, 117, 119, 155, 167, 175, 184, 304, 309, 318, 438, 443, 447, 451, 473, 511, 535, 574, 575, 579, 628, 694]}, "(0, 0, ζ)": {"ζ = 0": [0, 0, 0, 57, 57, 93, 102, 102, 107, 107, 119, 129, 164, 164, 220, 295, 295, 314, 440, 440, 443, 450, 450, 512, 533, 533, 579, 579, 662, 699], "ζ = 3/4*": [44, 44, 75, 80, 80, 87, 98, 98, 109, 119, 119, 133, 161, 161, 208, 303, 303, 314, 438, 438, 452, 452, 455, 512, 526, 526, 582, 582, 665, 697], "ζ = 3/2": [61, 61, 71, 86, 88, 88, 104, 104, 119, 142, 142, 146, 146, 161, 180, 311, 311, 315, 445, 445, 446, 446, 468, 509, 520, 520, 583, 583, 671, 692]}}, "density_of_states": {"bin_width_cm-1": 40, "percent_of_modes": [2, 14, 16, 11, 7, 1, 0, 10, 0, 0, 4, 11, 5, 6, 7, 0, 3, 3]}, "mean_frequency_cm-1": 296, "mean_frequency_by_element_cm-1": {"Ba": 102, "Se": 317, "O": 390}, "debye_temperature_of_the_mean_frequency_K": 568, "widest_gap_cm-1": 116, "branch_groups": [{"branches": 15, "range_cm-1": [0, 227], "kinetic_energy_percent": {"Ba": 60, "O": 31}}, {"branches": 3, "range_cm-1": [295, 318], "kinetic_energy_percent": {"O": 99}}, {"branches": 10, "range_cm-1": [434, 588], "kinetic_energy_percent": {"O": 85, "Se": 14}}, {"branches": 1, "range_cm-1": [628, 671], "kinetic_energy_percent": {"O": 90}}, {"branches": 1, "range_cm-1": [692, 699], "kinetic_energy_percent": {"O": 99}}], "zero_point_energy_meV_per_atom": 55.1, "vibrational_free_energy_meV_per_atom": {"50 K": 54, "100 K": 51, "200 K": 36, "298 K": 12, "600 K": -97, "1000 K": -300}, "vibrational_entropy_J_per_K_mol_atoms": {"50 K": 3.6, "100 K": 9.6, "200 K": 19.2, "298 K": 26.7, "600 K": 42.1, "1000 K": 54.4}, "isochoric_heat_capacity_J_per_K_mol_atoms": {"50 K": 6.2, "100 K": 11.0, "200 K": 16.9, "298 K": 20.2, "600 K": 23.5, "1000 K": 24.4}, "isochoric_specific_heat_at_298_K_J_per_g_K": 0.344, "mean_on_site_force_constant_N_per_m": {"Ba": 106, "Se": 607, "O": 178}, "rms_displacement_along_one_axis_at_298_K_Å": {"Ba": 0.106, "Se": 0.074, "O": 0.14}, "rms_displacement_along_one_axis_at_0_K_Å": {"Ba": 0.039, "Se": 0.033, "O": 0.067}, "rms_displacement_by_axis_at_298_K_Å": {"Ba": {"c": 0.104, "perpendicular to c": 0.107}, "Se": {"c": 0.076, "perpendicular to c": 0.073}, "O": {"c": 0.143, "perpendicular to c": 0.138}}}, "ground_state": {"method": "r²SCAN", "program": "dft", "energy_above_hull_meV_per_atom": 2, "magnetic_order": "none"}, "notes_on_the_results": {"notes": ["The optical frequencies at Γ are without the shift of the longitudinal modes, which takes none above the highest.", "The zone's boundary is listed only where a wave doubles the cell. The softest mode there has 67% of its kinetic energy on Ba and 33% on O, and moves the atoms mostly perpendicular to c. O moves furthest."]}, "run_times": {"this_property": ["r²SCAN single point, 13 runs (10 atoms, 128 k-points): 10 to 21 s each on 4 vCPUs (AMD EPYC), summing to 3.9 min.", "r²SCAN single point, 38 runs (20 atoms, 64 k-points): 8 to 16 s each on 16 vCPUs (AMD EPYC), summing to 7.5 min.", "r²SCAN DFPT permittivity and Born charges with their ground state (10 atoms, 4×4×4 k-mesh, further k-points of its own for the field's response): 14 s on 4 vCPUs (Intel Xeon 6975P-C).", "phonopy, phonon spectrum and thermal properties from given force constants (10 atoms): 2 s on 4 vCPUs (Intel Xeon).", "phonopy, phonon density of states from given force constants (10 atoms): 2 s on 4 vCPUs (Intel Xeon).", "phonopy, phonon dispersion from given force constants (10 atoms): 1 s on 4 vCPUs (Intel Xeon).", "Together these used 2.3 vCPU-hours."]}}